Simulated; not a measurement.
{"formula": "CuScTe2", "space_group": "P2/m", "property": "relaxed structure and formation energy", "method": {"name": "r²SCAN+rVV10", "program": "dft"}, "notes": ["A learned potential took the relaxation's first steps, and DFT finished it. No distortion of lower symmetry was looked for, except any that an order of spins or orbitals brings, so the crystal may be unstable against one.", "The values with spin–orbit coupling rest on a further run, with no atom moved. All the others leave it out.", "The hull is built from a list of measured and predicted phases of these elements, in the same method. Most of those were relaxed by a learned potential and then loosely by DFT, which in a few left the potential's cell as it was.", "In our tests the cohesive energies of 22 transition metals missed by 0.4 eV per atom on average, and a compound carries its elements' errors in proportion.", "A label such as Sc1 counts that element's sites, in the structure's order.", "The formation energy is relative to fcc Cu, hcp Sc (ferromagnetic in r²SCAN+rVV10, unlike the real metal; the moments lower that metal by about 40 meV per Sc atom) and trigonal Te.", "r²SCAN+rVV10 puts Cu's and Ag's filled d levels too high, so such a compound's gap is typically 0.6 to 1.1 eV too narrow, and can close."], "caution": "Some of these results are doubtful; see the notes after them.", "structure": {"cell": {"a": 6.75, "b": 4.16, "c": 7.194, "beta": 91.78}, "sites": [["Cu", "2m", 0.3718, 0, 0.3491], ["Sc", "1a", 0, 0, 0], ["Sc", "1f", 0, 0.5, 0.5], ["Te", "2m", 0.2462, 0, 0.6813], ["Te", "2n", 0.255, 0.5, 0.1654]], "relaxed_in": "r²SCAN+rVV10", "before_relaxation": {"source": "a calculated one from the Alexandria database", "space_group": "P2/m", "cell": {"a": 6.803, "b": 4.206, "c": 7.248, "beta": 91.63}, "sites": [["Cu", "2m", 0.3687, 0, 0.3463], ["Sc", "1a", 0, 0, 0], ["Sc", "1f", 0, 0.5, 0.5], ["Te", "2m", 0.2457, 0, 0.6808], ["Te", "2n", 0.2534, 0.5, 0.1633]]}}, "values": {"formation_energy_eV_per_atom": -0.896, "energy_above_hull_meV_per_atom": 29, "cohesive_energy_eV_per_atom": 4.23, "band_gap_eV": 0.0, "states_at_fermi_level_per_eV_per_atom": 0.011, "unenhanced_sommerfeld_coefficient_mJ_per_K2_per_mol_of_atoms": 0.03, "density_g_per_cm3": 5.98, "volume_Å3_per_atom": 25.24, "magnetic_order": "none", "formation_energy_with_spin_orbit_eV_per_atom": -0.887, "band_gap_with_spin_orbit_eV": 0.0, "states_at_fermi_level_with_spin_orbit_per_eV_per_atom": 0.03, "dimensions_of_bonding": 3, "is_polar": false, "nearest_neighbours_Å": {"Cu–Te": 2.56, "Sc–Te": 2.87}, "neighbours": {"Cu": "4 Te (1 at 2.56, 2 at 2.58 and 1 at 2.59 Å), 1 Cu at 2.73 Å and 3 Sc (2 at 3.46 and 1 at 3.50 Å) [CuTe₄ tetrahedron, angles 104 to 116°]", "Sc1": "6 Te (2 at 2.87 and 4 at 2.93 Å) [ScTe₆ octahedron]", "Sc2": "6 Te (4 at 2.94 and 2 at 3.00 Å) and 4 Cu at 3.46 Å [ScTe₆ octahedron]", "Te1": "2 Cu at 2.56 and 2.59 Å (64° apart) and 3 Sc (1 at 2.87 and 2 at 2.94 Å)", "Te2": "2 Cu at 2.58 Å (108° apart) and 3 Sc (2 at 2.93 and 1 at 3.00 Å)"}, "lowest_mixture_of_other_formulas": [{"formula": "Sc2Te3", "space_group": "Fddd", "share_of_atoms": 0.625, "formation_energy_eV_per_atom": -1.442, "structure_is_from": "the Materials Project"}, {"formula": "Cu7Te4", "space_group": "P-3m1", "share_of_atoms": 0.344, "formation_energy_eV_per_atom": -0.071, "structure_is_from": "OQMD"}, {"formula": "Cu", "share_of_atoms": 0.031}], "energy_above_that_mixture_meV_per_atom": 29}, "notes_on_the_results": {"notes": ["The states at the Fermi level are averaged over about 0.1 eV. The mesh of k-points doesn't resolve so few, so they and the Sommerfeld coefficient are only rough.", "Through its 4 Te, Cu shares edges with 1 Cu and 3 Sc, and corners with 2 Cu (Cu–Te–Cu 108°) and 6 Sc. Through its 6 Te, Sc1 shares edges with 2 Cu and 6 Sc, and corners with 8 Cu. Through its 6 Te, Sc2 shares edges with 4 Cu and 6 Sc, and corners with 4 Cu.", "Another structure of this formula, one built by analogy with a form of AgScS₂, in space group R3m, lies 21 meV per atom below the crystal. That structure has a formation energy of −0.917 eV per atom and 26.0 Å³ per atom, and is listed with 4 atoms in its primitive cell. On its own mesh of k-points, that structure's gap is 0.2 eV in r²SCAN+rVV10 (a full calculation, which looks between those k-points, may find it up to 1 eV narrower, or closed).", "The relaxed crystal is itself among the listed phases, one built by analogy.", "No lower state came from starting with parallel spins.", "Any gap is under 0.05 eV, as the valence and conduction bands touch or nearly do. They are at most 0.04 eV apart.", "With spin–orbit coupling it has no gap, as the valence and conduction bands overlap by at least 0.19 eV."], "on_the_method": {"known_error": "On compounds with a large volume per atom in our tests, it missed measured formation enthalpies by 0.06 eV per atom and volumes by 1.7% on average. Its competing phases and elements may have used any of our builds. Put on one zero, their energies agreed within 0.13 meV per atom in nine of ten, but about one magnetic run in fifty ended in another state."}}, "run_times": {"relaxation_and_ground_state": ["The learned potential PET-MAD, first guess at the structure, which DFT may not use (8 atoms): 17 s on 4 vCPUs (AMD EPYC).", "r²SCAN+rVV10 single point, 2 runs (8 atoms): 22 s (48 k-points, spin-polarised) and 23 s (168 k-points, light settings) on 4 vCPUs (Intel Xeon).", "r²SCAN+rVV10 single point, 3 runs (8 atoms): from 7 s to 11 s (both of those: 168 k-points, spin-polarised, light settings) on 16 vCPUs, summing to 28 s.", "r²SCAN+rVV10 relaxation, 2 runs (8 atoms): 6 s (90 k-points, 6 steps) and 10 s (192 k-points, 2 steps) on 16 vCPUs.", "r²SCAN+rVV10 single point with band energies, 3 runs (8 atoms, 216 k-points): from 14 s (bands at 20 k-points) to 40 s (bands at 1,035 k-points) on 16 vCPUs (Intel Xeon), summing to 71 s.", "r²SCAN+rVV10 single point with band energies (8 atoms, 216 k-points, bands at 10 k-points): 32 s on 4 vCPUs (Intel Xeon).", "r²SCAN+rVV10 single point with density of states (8 atoms, 105 k-points, 840-point k-mesh for the density of states): 13 s on 16 vCPUs (Intel Xeon).", "r²SCAN+rVV10+SOC single point with density of states (8 atoms, 105 k-points, 840-point k-mesh for the density of states): 4.6 min on 16 vCPUs (Intel Xeon).", "r²SCAN+rVV10+SOC single point with band energies (8 atoms, 105 k-points, bands at 12 k-points): 8 s on 16 vCPUs (AMD EPYC).", "Together these used 1.9 vCPU-hours."]}}